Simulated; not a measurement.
{"formula": "BaTeS3", "space_group": "Pnma", "property": "core-level shift in X-ray photoemission", "of": {"line": "Te 3d", "reference": "NiTe₂, in space group 164"}, "method": {"name": "r²SCAN without spin–orbit coupling, with a core electron taken out of one atom in a supercell of 40 atoms, and the valence electrons relaxed (ΔSCF). Our own script subtracts the reference crystal's result", "program": "VASP 6.6.1, with our DFT code and pydefect 0.10.1 for a charged supercell's images", "known_error": "In our tests on 31 lines of mostly covalent crystals with a gap and no oxygen or halogen, it missed the measured shifts by 0.3 eV on average, usually too high, and by about 0.9 in diamond, AlN and ZnS, while in ionic oxides most shifts were about 1 eV too high."}, "notes": ["The hole leaves the supercell charged. The screening part includes a correction of +0.33 eV for its periodic images, with the electrons' permittivity of 5.8 to 6.2 that our DFT code gives in r²SCAN.", "Counted from the valence band's top, as the known error's measurements of such crystals are too, a shift tells as much of that top as of the atom's charge. Counted from the Fermi level, as most spectra are, the line would lie higher by up to that top's real distance from the conduction band. The top is r²SCAN's, whose error differs between kinds of state, so a small shift between two crystals with unlike tops may be the functional's.", "A positive shift is a higher binding energy than the reference's. The initial-state part is from the level's depth in the ground state, and the screening part is positive where the hole is screened less well than in the reference. Satellites, vibrations and surfaces are left out.", "The level's depth is from the crystal's own cell, and the screening part from two runs of the supercell with the same settings, with the hole and without. There the hole's atom is a species of its own, and the others may have softer PAW files.", "The reference was calculated at its measured structure.", "The remaining notes are on the crystal's structure and ground state.", "The gap in r²SCAN+rVV10 is typically 20 to 30% too narrow, by our tests."], "structure": {"cell": {"a": 7.435, "b": 6.912, "c": 10.981}, "sites": [["Ba", "4c", 0.245, 0.25, 0.0869], ["Te", "4c", 0.4767, 0.25, 0.7552], ["S", "4c", 0.1309, 0.25, 0.5556], ["S", "8d", 0.1232, 0.514, 0.8416]], "relaxed_in": "r²SCAN+rVV10", "starting_structure": "a calculated one from the Materials Project"}, "values": {"binding_energy_from_the_valence_band_top_eV": 574.35, "binding_energy_shift_eV": 1.73, "initial_state_part_eV": 0.45, "screening_part_eV": 1.28, "counted_from": "the valence band's top", "reference_counted_from": "the Fermi level"}, "ground_state": {"method": "r²SCAN+rVV10", "program": "our DFT code", "energy_above_hull_meV_per_atom": 0, "magnetic_order": "none"}, "run_times": {"this_property": ["Our DFT code, r²SCAN DFPT permittivity and Born charges with their ground state (20 atoms, 36 k-points, further k-points of its own for the field's response): 54 s on 16 vCPUs (AMD EPYC).", "pydefect, image-charge correction: 2 s on 4 vCPUs (AMD EPYC).", "Its runs, timed or not, include those on its reference."]}}